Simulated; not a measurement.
{"formula": "MgGeSiO5", "space_group": "C2/c", "property": "band gap under pressure", "method": {"name": "r²SCAN, from cells of slightly less and more volume with the shape and atoms relaxed, at 0 K", "program": "dft", "known_error": "In our tests of r²SCAN on nine mostly stiff crystals without moments, the gap's dE/d ln V was on average 1.0 eV from the measured one and its dE/dP 7 meV per GPa, though a soft crystal's error per GPa can be many times that."}, "notes": ["The remaining notes are on the crystal's structure and ground state.", "The gap in r²SCAN is typically 20 to 30% too narrow, by our tests."], "caution": "Some of these results are doubtful; see the notes after them.", "values": {"gap_slope_with_pressure_meV_per_GPa": 62.1, "gap_slope_with_log_volume_eV": -11.5, "least_direct_gap_slope_with_log_volume_eV": -11.4, "hydrostatic_bulk_modulus_GPa": 185}, "structure": {"cell": {"a": 6.993, "b": 8.044, "c": 6.833, "beta": 117.78}, "sites": [["Mg", "4e", 0, 0.3115, 0.25], ["Ge", "4a", 0, 0, 0], ["Si", "4e", 0, 0.65, 0.25], ["O", "4e", 0, 0.0703, 0.25], ["O", "8f", 0.0257, 0.2366, 0.5658], ["O", "8f", 0.1942, 0.4872, 0.8606]], "relaxed_in": "r²SCAN", "starting_structure": "a calculated one from the Alexandria database"}, "ground_state": {"method": "r²SCAN", "program": "dft", "energy_above_hull_meV_per_atom": 47, "band_gap_eV": 4.43, "magnetic_order": "none"}, "notes_on_the_results": {"notes": ["With 2% less and more volume (steps of 0.02 in ln V), and the shape and atoms relaxed, the pressure changes by +3.86 and −3.54 GPa, which is a bulk modulus of 185 GPa. Each 1% of volume changes a by 0.50%, b by 0.22% and c by 0.33%, and the angles too.", "The r²SCAN gap changes by +228 meV when squeezed and by −231 meV when stretched, so dE/d ln V is −11.49 eV and dE/dP is 62.1 meV per GPa.", "The least direct gap changes by +226 meV when squeezed and by −230 meV when stretched, so its dE/d ln V is −11.41 eV and its dE/dP is 61.6 meV per GPa.", "A small strain leads to a lower energy, so the structure may be unstable, and these results are for it with its symmetry kept."]}, "run_times": {"this_property": ["r²SCAN relaxation in a fixed cell, 9 runs (16 atoms, 256 k-points): from 6 s (2 steps) to 13 s (4 steps) on 16 vCPUs (AMD EPYC), summing to 89 s.", "r²SCAN single point with band energies, 2 runs (16 atoms, 63 k-points): 16 s (bands at 44 k-points) and 24 s (bands at 55 k-points) on 4 vCPUs (Intel Xeon).", "r²SCAN single point with band energies (16 atoms, 63 k-points, bands at 67 k-points): 4 s on 16 vCPUs (AMD EPYC).", "Together these used 27 vCPU-minutes."]}}